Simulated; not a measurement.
{"material": "amorphous Zr₅₄Si₃₅Hf₁₁ oxide", "nominal_atomic_percent": {"Hf": 3.67, "O": 66.67, "Si": 11.67, "Zr": 18.0}, "how_its_cells_were_made": "The learned potential PET-MAD-S 1.6 cooled 6 melts of about 100 atoms (starting temperature 3700 to 4400 K) at 81 to 96 K/ps, with its pressure corrected to DFT's, to 45% of their starting temperature, and then to 300 K in a few ps. VASP, in r²SCAN+rVV10 without spin, then relaxed each glass's atoms and volume at 0 K. Springs kept the hot anions from pairing. So fast a quench leaves more disorder than a real glass has, and the composition may really crystallise or unmix.", "cell": "Number 3 of 6. One cell's values scatter about the glass's.", "atoms_in_the_cell": {"Hf": 4, "O": 66, "Si": 11, "Zr": 18}, "structure": {"method": "A learned potential's quench, last relaxed in r²SCAN+rVV10 by our DFT code.", "cubic_cell_side_angstrom": 10.705, "positions_angstrom": {"Hf": [[7.17, 8.74, 4.6], [6.68, 1.37, 9.68], [3.25, 4.54, 1.73], [5.05, 3.42, 7.62]], "O": [[3.78, 5.84, 3.31], [3.75, 9.87, 0.37], [0.36, 0.94, 10.62], [1.36, 10.34, 7.41], [7.09, 5.88, 2.08], [1.02, 7.76, 3.81], [5.91, 4.44, 3.93], [7.86, 2.87, 0.18], [9.67, 9.86, 8.1], [3.43, 8.28, 2.48], [6.99, 8.59, 2.59], [4.81, 5.57, 0.39], [7.36, 9.82, 6.42], [5.94, 8.33, 0.45], [4.4, 3.37, 5.66], [2.65, 8.35, 5.9], [1.24, 10.4, 2.64], [5.16, 9.25, 3.97], [7.84, 10.68, 3.88], [3.45, 3.55, 3.53], [8.59, 0.59, 10.13], [10.04, 7.07, 1.49], [6.09, 7.57, 8.55], [4.47, 5.88, 5.6], [6.5, 2.02, 2.97], [9.36, 9.57, 1.63], [8.55, 8.43, 10.06], [8.3, 5.72, 10.61], [3.82, 9.58, 7.94], [6.75, 4.4, 6.89], [1.73, 5.94, 1.26], [5.88, 0.73, 0.81], [7.91, 2.17, 5.27], [0.16, 6.67, 9.3], [0.05, 7.92, 6.4], [8.45, 4.49, 3.79], [3.09, 1.7, 10.29], [10.32, 1.62, 7.48], [4.04, 0.95, 2.57], [5.79, 3.33, 9.55], [10.34, 10.66, 5.41], [3.5, 0.05, 5.86], [2.91, 4.41, 10.14], [9.68, 4.29, 8.11], [4.67, 5.36, 8.31], [0.29, 4.29, 3.11], [10.3, 3.62, 0.69], [5.63, 0.96, 5.11], [3.35, 7.17, 9.64], [1.87, 2.18, 5.46], [7.07, 6.65, 4.68], [3.06, 2.98, 7.95], [1.85, 2.76, 1.68], [8.2, 6.99, 7.23], [10.11, 6.05, 4.96], [5.5, 1.49, 7.84], [5.5, 8.19, 6.02], [9.25, 8.49, 4.23], [1.2, 9.2, 0.32], [0.94, 3.04, 9.17], [6.3, 10.1, 8.86], [10.15, 1.79, 2.7], [10.16, 3.59, 5.56], [4.97, 3.29, 1.38], [1.3, 5.15, 6.92], [8.01, 2.18, 8.37]], "Si": [[2.51, 2.93, 9.49], [7.01, 1.3, 4.31], [2.67, 9.69, 6.77], [0.28, 3.01, 2.07], [10.49, 7.65, 4.84], [5.31, 1.8, 1.9], [3.93, 5.69, 9.72], [10.53, 0.04, 7.01], [4.38, 4.64, 4.47], [7.13, 5.41, 3.63], [9.97, 4.58, 4.31]], "Zr": [[6.13, 6.43, 6.91], [1.06, 3.21, 6.97], [6.72, 4.46, 0.35], [10.03, 10.59, 3.38], [4.66, 8.7, 9.63], [3.92, 7.68, 4.54], [2.14, 0.41, 0.91], [1.51, 7.89, 1.88], [8.02, 7.68, 1.17], [10.38, 5.66, 0.18], [9.68, 2.32, 9.74], [5.45, 10.46, 6.83], [10.01, 9.86, 10.47], [7.88, 8.76, 8.18], [5.11, 9.45, 1.94], [3.55, 1.75, 4.63], [10.42, 6.21, 7.45], [8.44, 3.25, 6.8]]}}, "density": {"method": "The volume that VASP's r²SCAN+rVV10 gave after the learned potential's quench.", "known_error": "It was 4% from the measured density (root mean square) in 45 oxide glasses and dense films.", "g_per_cm3": 5.04}, "thermal_conductivity": {"method": "Calculated by the harmonic theory of Allen and Feldman, in r²SCAN+rVV10 without spin, by our plane-wave PAW DFT code. That relaxed the cell's atoms again at its volume, to 0.003 eV/Å, and found its force constants by perturbation theory, at 500 eV and Γ. They were interpolated to 4×4×4 wavevectors, with the long-ranged forces of the Born charges. A mode's diffusivity sums its couplings to the others by the heat flux, and we gave that sum's delta function a Gaussian's standard deviation of 1.3 meV, which is four spacings of the lower half of the modes. The modes have Bose–Einstein statistics, and the structure is frozen at every temperature. Anharmonicity, the long free paths of sound waves, any electrons' heat and a film's interfaces are left out.", "known_error": "It usually reads low, and it failed its check on films. For about 55 bulk oxide glasses at room temperature, it gave a median 0.8 of the measured value, and 0.65 to 1.1 for eight in ten. About a quarter of those were measured as diffusivities, which we multiplied by our own heat capacities. For 19 oxide and nitride films the median was 0.8 too, but that range was 0.5 to 1.6, and it predicted the changes between one laboratory's films no better than assuming none. In–Zn and In–Ga–Zn oxides read 0.45 to 0.75, and no oxide of Hf or Zr could be checked. Other temperatures are nearly unchecked, and the cold values can be much lower still, as Si₃N₄'s was at 100 K.", "at_300_k_w_per_m_k": 0.886, "along_x_y_and_z_at_300_k_w_per_m_k": [0.869, 0.891, 0.898], "by_temperature_w_per_m_k": {"100 K": 0.426, "150 K": 0.603, "200 K": 0.73, "250 K": 0.821, "300 K": 0.886, "400 K": 0.969, "500 K": 1.02, "600 K": 1.05}}, "dielectric_response": {"method": "Perturbation theory in r²SCAN+rVV10 by our DFT code, on a shifted 2×2×2 mesh, with the ions' part from the harmonic modes at Γ. One soft mode can dominate that part in a cell.", "known_error": "These weren't themselves checked against measurements. In 356 oxide cells both constants were a median 2% above those of a method in VASP, whose static constant erred by about 25% against measured oxides. That one was 1.6 to 1.8 times too high for five of nine films with much La or Zr, and only 0.4 to 0.6 of the four highest measured constants, those of Nb₂O₅, SrTa₂O₆, LaLuO₃ and a bismuth borate.", "electronic_dielectric_constant": 3.87, "static_dielectric_constant": 16.6, "mean_born_charges_e": {"Hf": 5.11, "O": -2.27, "Si": 3.58, "Zr": 4.98}}, "run_times": ["r²SCAN+rVV10 relaxation, perturbation theory with a field and Allen–Feldman sums in our DFT code (99 atoms): 535 s on 16 vCPUs (AMD EPYC)."]}